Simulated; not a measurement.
{"formula": "TeO2", "space_group": "P4_12_12", "property": "relaxed structure and ground state", "method": {"name": "BEEF-vdW", "program": "VASP 6.6.1", "in_general": "The crystal is relaxed with density functional theory in VASP, a plane-wave PAW code, using BEEF-vdW, a nonlocal van der Waals functional that was trained on molecules, solids and surfaces, with spin. DFT starts from a learned potential's guess (PET-MAD or PET-OMat) where that lies near the starting structure, and from the starting structure too where the guess goes far. A few collinear magnetic orders are tried wherever a moment survives, and the relaxation keeps the starting symmetry unless such an order lowers it. All this is at 0 K, for perfectly ordered crystals, without zero-point energy, spin–orbit coupling or a Hubbard U. VASP gives the energies, forces and stresses, and our own optimiser moves the atoms and the cell, with the stress corrected for the finite cutoff."}, "values": {"volume_Å3_per_atom": 16.2, "density_g_per_cm3": 5.45, "formation_energy_eV_per_atom": -1.004, "band_gap_eV": 2.91, "least_direct_gap_eV": 2.99, "magnetic_order": "none"}, "structure": {"cell": {"a": 5.019, "c": 7.715}, "sites": [["Te", "4a", 0.0366, 0.0366, 0], ["O", "8b", 0.1456, 0.2573, 0.1878]], "relaxed_in": "BEEF-vdW", "starting_structure": "a measured one from the Crystallography Open Database", "before_relaxation": {"space_group": "P4_12_12", "cell": {"a": 4.808, "c": 7.612}, "sites": [["Te", "4a", 0.0268, 0.0268, 0], ["O", "8b", 0.1386, 0.2576, 0.1862]]}}, "measured": ["Measured at an unlisted temperature: a = 4.808 Å and c = 7.612 Å (Journal of Physics C 21, 4611, 1988; COD 1530871). The relaxed volume is 10.4% larger. In the measured cell, the relaxed fractional coordinates put every atom within 0.07 Å of its measured place."], "notes_on_the_results": {"notes": ["Relaxed TeO₂: space group P4_12_12, 12 atoms in the primitive cell, 16.20 Å³ per atom, 5.45 g/cm³", "Neighbours: Te has 4 O (2 at 1.90 and 2 at 2.18 Å, the nearest two 104° apart). O has 2 Te at 1.90 and 2.18 Å (139° apart).", "Formation energy: −1.004 eV per atom, from trigonal Te (space group P3_121) and O₂ molecules.", "Magnetism: no moments survive from a start with parallel spins.", "Band gap (BEEF-vdW): 2.91 eV, indirect, from a point near k = (0.25, 0, 0) to a point near k = (0.25, 0.25, 0). The least direct gap is 2.99 eV, at a point near k = (0.22, 0.22, 0). Here k is in the reciprocal axes of the conventional cell."]}, "run_times": {"this_calculation": ["VASP, BEEF-vdW single point, 2 runs (12 atoms): 27 s (36 k-points, spin-polarised, light settings) and 63 s (100 k-points) on 16 vCPUs (AMD EPYC).", "The learned potential PET-OMat, finite-difference Hessian to precondition DFT's relaxation (12 atoms): 8 s on 4 vCPUs (AMD EPYC).", "VASP, BEEF-vdW relaxation (12 atoms, 36 k-points, 5 steps): 95 s on 16 vCPUs (Intel Xeon).", "VASP, BEEF-vdW single point with band energies (12 atoms, 75 k-points, bands at 56 k-points): 46 s on 16 vCPUs (AMD EPYC).", "Together these used 62 vCPU-minutes."]}}